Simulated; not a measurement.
{"step": "Ru(cod)(CO)3* → Ru(CO)3* + cod*", "covered_by": "H*, 16 in the cell, or 10.1 a nm²", "abbreviations": {"cod": "1,5-cyclooctadiene, C8H12"}, "face": "Ru(0001)", "about": "Part of a network of reactions for the thermal atomic layer deposition of Ru on itself. The slab was cut from the crystal at rev-vdW-DF2's lattice (a = 2.711, c = 4.276 Å), and is 6.4 Å thick, with its lowest 50% of atoms held. In rev-vdW-DF2's tests of this slab with Cl, CO and an adatom, a finer k-mesh than the energies' moved an energy of adsorption by up to 0.01 eV (0.5%), a wider cell (where the site was the same) by 0.01 eV (0.6%), and more held layers by 0.07 eV (3.3%), where the percentages are of those energies' mean size.", "method": "Plane-wave PAW DFT in our DFT code. rev-vdW-DF2 made the structures and vibrations, from starts that learned potentials proposed, and r²SCAN+rVV10, optB88-vdW and RPBE are single points on those structures. optB88-vdW is close kin to rev-vdW-DF2, so their agreement shows little. RPBE has no dispersion, so it binds large fragments too weakly, to the slab and to each other. A star marks what is adsorbed. Energies are electronic, with no zero-point energy unless they say so. PET-MAD ran with D3 dispersion. The slab is Ru100, with its lowest 50 atoms held, in a cell of 1.59 nm² by 27.5 Å, with a dipole correction. Its k-mesh is 2×2 shifted for structures and 3×3 shifted for energies, which are extrapolated from a Gaussian smearing of 0.2 eV. Each energy had a search for lower electronic states. rev-vdW-DF2's also tested for a magnet, and the other methods have spin only where it found one. In a bond or a structure the slab's atoms are marked (s) and the layer's (l), and z is from the slab's highest atom under the layer alone. Atoms count as bonded within 1.22 times the sum of their covalent radii plus 0.1 Å, and hollows of different stacking aren't told apart. Wavenumbers are with the slab held still, so by the reduced mass the stretch of a bond to one of its atoms is too low, by up to about half where that atom is much the lighter. The layer is held still too, so the stretch of a heavy atom's bond to one of its light atoms can be several times too low. The layer's copies are spectators, and whatever the equation names is added to them. Every structure has that same count, which stay whole on the slab but are arranged anew, and its energy is taken against the layer alone, as its own search arranged it, which needn't be the lowest way. What is added can squeeze the spectators into the rest of a small cell, which can cost more than on a wide face at this coverage. Only a metal atom that is added, bare or in a complex, may bond to spectators, and not if one of its ligands is their like. Any other bond to one counts as another species, and so as another step. Whether such a layer would form, or last at a process's temperature, isn't tested here. Each reactant and product is at its lowest found, in a cell of its own with the whole layer. But Ru(cod)(CO)3* was sought by landing the free molecule, so a lower form may lie behind a barrier. A path may pass through such a form, and the values still count from the given one.", "the_layer_alone_in_rev-vdW-DF2": {"copies_by_their_bonds": {"H to 3 Ru": 16}}, "search": "The learned potential PET-MAD began 64 scans, tried tops in 64 further arrangements of the spectators, and refined the lowest. DFT tried 4 of its lowest paths, and a lower one may exist. Moves between sites, of the spectators too, are taken to be faster than the step.", "known_errors": ["Against 15 barriers of small molecules on Ru, Rh, Ir and NiAl, derived from measurements (three are those of functionals that match molecular beams, one of them RPBE), the mean absolute error was 0.41 eV (46% of the mean size) in rev-vdW-DF2, 0.50 (55%) in r²SCAN+rVV10, 0.35 (39%) in optB88-vdW and 0.16 (18%) in RPBE. On average rev-vdW-DF2 put the 7 from the gas 0.56 eV (77%) too low, the 5 splittings on the surface 0.29 eV (31%) too low and the 3 recombinations 0.28 eV (22%) too high. In rev-vdW-DF2, 29 differences between them of over 0.2 eV (0.87 on average) were 58% off, and 86% had the right sign. So rev-vdW-DF2 missed our pass mark (0.2 eV and 25%, with differences under 50% off and 85% right in sign). RPBE met it. Trends between faces are barely tested. No measured case had a halogen, a precursor or a large ligand, or was on Mo or a silicide.", "In all 26 whole reactions that were checked against tabulated enthalpies (of metal halides, carbonyls and RuO₄), all four methods put the way from the gaseous precursor to the film too far uphill, by a mean 1.6 to 1.9 eV a molecule (47% to 57% of the mean size). Their spread doesn't show this error, and how it's shared among the steps is unknown.", "That check is of clean faces. Among spectators only two values were checked, water's binding among O on Ru and CO's barrier to burning among O on Rh (with 0.44 of a layer, against the measured 0.5), and the mean absolute error was 0.18 eV (20% of the mean size) in rev-vdW-DF2, 0.33 (37%) in r²SCAN+rVV10, 0.18 (21%) in optB88-vdW and 0.27 (30%) in RPBE. These are too few for a pass.", "A lower arrangement may exist. A fragment that is no step's reactant has seldom had such a start.", "Of 161 random states and tops on covered faces, a search twice as long from another seed found one lower by over 0.1 eV for 29 (18%), by 1.12 eV at most, and only a higher one for 25. It found one for 1 of the 2 that had none.", "In 14 random cases with no spin in the narrower cells, VASP's r²SCAN+rVV10 gave the saddles' heights over their two ends within 0.008 eV of this program's on average (1.0% of their mean size), and 0.04 eV at worst."], "outcome": "On the lowest proposed path DFT couldn't converge this step's saddle, so the barrier is only an estimate, which may be too high or too low. The top is no stationary point: DFT relaxed it with its reacting coordinates held where PET-MAD's path was highest, and with springs on any other bond within the adsorbate that was about to part. Its distances from the slab were held too, as a first relaxation slid away from that point or was otherwise unsound. ", "entrance": "PET-MAD pressed the molecule through the layer onto the slab and lifted it off in several ways, and DFT relaxed only the highest point of the lowest one or two, with the height of its centre held and springs that keep its bonds from stretching far, which can raise it. A point whose layer then moved by over 0.8 Å is passed over, so the easiest way in may be lower. It lay 2.8 Å from the slab, and at -0.65 eV against the free molecule in rev-vdW-DF2. So no clear barrier over the gas was seen, but the potential may hide one further in.", "in_rev-vdW-DF2": {"apart": {"Ru(cod)(CO)3*": "Ru to 3 Ru; C to 3 Ru (×3); O to 1 Ru (×2)"}, "at_the_top": {"bonds_to_the_slab_Å": {"Ru1–Ru(s)": [2.57, 2.7, 2.71], "C22–Ru(s)": [2.13, 2.18], "O23–Ru(s)": [2.23], "C24–Ru(s)": [1.99, 2.09, 2.19], "C26–Ru(s)": [2.11, 2.17, 2.29], "O27–Ru(s)": [2.21]}, "own_bonds_Å": {"C2–C4": 1.34, "C4–C6": 1.5, "C6–C9": 1.55, "C9–C12": 1.5, "C12–C14": 1.34, "C14–C16": 1.49, "C2–C19": 1.51, "C16–C19": 1.55, "Ru1–C22": 1.9, "C22–O23": 1.24, "Ru1–C24": 2.51, "Ru1–O25": 2.17, "C24–O25": 1.25, "Ru1–C26": 1.99, "C26–O27": 1.25}, "bader_charge_e": -1.18, "bader_charges_e": {"Ru1": 0.6, "C2": -0.05, "C4": -0.03, "C6": 0.06, "C9": 0.04, "C12": -0.04, "C14": -0.07, "C16": 0.05, "C19": 0.04, "C22": 0.5, "C24": 0.44, "O25": -1.09, "C26": 0.4}, "work_function_eV": {"the_layer_alone": 5.28, "with_it": 4.73}, "wavenumbers_cm-1": "27i 23 43 51 58 89 93 118 128 152 175 192 203 207 258 261 264 294 299 310 321 342 353 386 388 392 412 421 469 477 512 594 618 657 689 728 798 821 850 859 899 923 952 966 978 992 1060 1076 1119 1162 1165 1197 1215 1256 1275 1290 1308 1324 1337 1384 1406 1419 1422 1430 1437 1468 1506 1622 1656 2908 2921 2934 2935 2944 2958 2963 2976 2998 3019 3030 3053", "to_the_nearest_spectators_Å": ["H15–H(l) 1.84", "H13–H(l) 1.97", "O27–H(l) 2.45"]}}, "notes_on_the_results": {"doubts": ["Ru(cod)(CO)3* has a ligand that touches its Ru only by another atom than the usual C, which is 2.71 Å away.", "Ru(cod)(CO)3* on the clean face has a ligand that touches its Ru only by another atom than the usual C, which is 2.65 Å away.", "Ru(cod)(CO)3* on the clean face has a ligand that touches its Ru only by another atom than the usual C, which is 2.76 Å away."]}, "run_times": ["a search for a fragment's layers with the learned potential PET-MAD (138 atoms): 2,236 s on 16 vCPUs (AMD EPYC).", "anneals by molecular dynamics, and relaxations with a learned potential, and not DFT (116 atoms): 110 s on one shared H100.", "relaxations with a learned potential, and not DFT (116 atoms): 1 s on one shared H100.", "rev-vdW-DF2 relaxation of a slab in our DFT code, 5 runs (116 atoms): 65 to 158 s each on 16 vCPUs (AMD EPYC).", "rev-vdW-DF2 single point on a slab in our DFT code, with a search for lower electronic states, 4 runs (116 to 143 atoms): 39 to 1,810 s each on 16 vCPUs (AMD EPYC, Intel Xeon).", "a search for a fragment's poses with the learned potential PET-MAD (127 atoms): 1,693 s on 16 vCPUs (Intel Xeon).", "a search for a step's saddles with the learned potential PET-MAD, 2 runs (127 to 143 atoms): 4,880 to 6,539 s each on 16 vCPUs (AMD EPYC, Intel Xeon).", "a search for a fragment's poses among spectators with the learned potential PET-MAD (143 atoms): 2,205 s on 16 vCPUs (Intel Xeon).", "rev-vdW-DF2 search for a saddle and its ends in our DFT code, with the learned potential PET-MAD choosing the steps (143 atoms): 15,081 s on 16 vCPUs (AMD EPYC).", "r²SCAN+rVV10 single point on a slab in our DFT code, with a search for lower electronic states, 2 runs (116 to 143 atoms): 326 to 822 s each on 16 vCPUs (AMD EPYC, Intel Xeon).", "optB88-vdW single point on a slab in our DFT code, with a search for lower electronic states, 2 runs (116 to 143 atoms): 128 to 206 s each on 16 vCPUs (AMD EPYC, Intel Xeon).", "RPBE single point on a slab in our DFT code, with a search for lower electronic states, 2 runs (116 to 143 atoms): 71 to 266 s each on 16 vCPUs (AMD EPYC, Intel Xeon).", "rev-vdW-DF2 relaxation of a held top in our DFT code, with the learned potential PET-MAD choosing the steps (143 atoms): 453 s on 16 vCPUs (Intel Xeon).", "rev-vdW-DF2 force constants of an adsorbate by finite differences in our DFT code, 5 runs (143 atoms): 1,720 to 4,082 s each on 16 vCPUs (AMD EPYC, Intel Xeon)."]}